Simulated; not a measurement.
{"formula": "Li6AgBr8", "space_group": "Fm-3m", "property": "relaxed structure and formation energy", "method": {"name": "r²SCAN", "program": "dft", "known_error": "On oxides and halides in our tests, it missed measured formation enthalpies by 0.07 eV per atom and volumes by 1% on average. Its competing phases and elements may have used any of our builds. Put on one zero, their energies agreed within 0.13 meV per atom in nine of ten, but about one magnetic run in fifty ended in another state."}, "notes": ["A learned potential took the relaxation's first steps, and DFT finished it. No distortion of lower symmetry was looked for, except any that an order of spins or orbitals brings, so the crystal may be unstable against one.", "The hull is built from a list of measured and predicted phases of these elements, in the same method. Most of those were relaxed by a learned potential and then loosely by DFT, which in a few left the potential's cell as it was.", "In our tests the cohesive energies of 22 transition metals missed by 0.4 eV per atom on average, and a compound carries its elements' errors in proportion.", "The states at the Fermi level are averaged over about 0.1 eV.", "A label such as Br1 counts that element's sites, in the structure's order.", "The formation energy is relative to bcc Li, fcc Ag and solid Br₂.", "Our list of phases has no other structure of this formula, so none was compared.", "Without a U, r²SCAN can turn an insulating oxide or halide with moments into a metal.", "r²SCAN can give a metal moments that are too large, or that the real one lacks, and can choose the wrong order."], "caution": "Some of these results are doubtful; see the notes after them.", "values": {"formation_energy_eV_per_atom": -1.439, "energy_above_hull_meV_per_atom": 21, "cohesive_energy_eV_per_atom": 2.97, "band_gap_eV": 0.0, "states_at_fermi_level_per_eV_per_atom": 0.27, "unenhanced_sommerfeld_coefficient_mJ_per_K2_per_mol_of_atoms": 0.65, "density_g_per_cm3": 3.95, "volume_Å3_per_atom": 22.09, "magnetic_order": "ferromagnetic", "kind_of_order_is_decided_in_this_method": true, "net_moment_μB_per_formula_unit": 1.0, "dimensions_of_bonding": 3, "is_polar": false, "nearest_neighbours_Å": {"Ag–Br": 2.75, "Li–Br": 2.75}, "neighbours": {"Li": "6 Br at 2.75 Å [LiBr₆ octahedron]", "Ag": "6 Br at 2.75 Å [AgBr₆ octahedron]", "Br1": "6 Li at 2.75 Å", "Br2": "1 Ag at 2.75 Å and 4 Li at 2.75 Å"}, "shortest_distances_of_other_pairs_Å": {"Li–Li": 3.88, "Li–Ag": 3.88}, "lowest_mixture_of_other_formulas": [{"formula": "LiBr", "space_group": "P6_3mc", "share_of_atoms": 0.8, "formation_energy_eV_per_atom": -1.743, "structure_is_from": "the Materials Project"}, {"formula": "Ag2Br3", "space_group": "Cm", "share_of_atoms": 0.167, "formation_energy_eV_per_atom": -0.392, "structure_is_from": "Alexandria"}, {"formula": "Br2", "share_of_atoms": 0.033}], "energy_above_that_mixture_meV_per_atom": 21}, "structure": {"cell": {"a": 10.985}, "sites": [["Li", "24d", 0, 0.25, 0.25], ["Ag", "4a", 0, 0, 0], ["Br", "8c", 0.25, 0.25, 0.25], ["Br", "24e", 0.2499, 0, 0]], "relaxed_in": "r²SCAN", "before_relaxation": {"source": "a calculated one from the Alexandria database", "space_group": "Fm-3m", "cell": {"a": 11.056}, "sites": [["Li", "24d", 0, 0.25, 0.25], ["Ag", "4a", 0, 0, 0], ["Br", "8c", 0.25, 0.25, 0.25], ["Br", "24e", 0.2505, 0, 0]]}}, "notes_on_the_results": {"notes": ["Through its 6 Br, Li shares edges with 8 Li and 2 Ag, and corners with 6 Li (Li–Br–Li 180°). Through its 6 Br, Ag shares edges with 12 Li.", "The LiBr in the mixture lies 7 meV per atom below its usual form, which is in space group Fm-3m (COD 9008664).", "The Ag ions lie on a symmetry axis and, by a rough count from the net moment, may have their d level partly filled. Uniform strains that split it led to no clearly lower state, but no run started from a Jahn–Teller distortion that alternates from ion to ion. So r²SCAN could have missed a gap that needs such a distortion, or an order of the orbitals or charges.", "Its Fermi level lies about 0.2 eV below a gap of about 4.0 eV, with 1 hole between them for every 15 atoms."]}, "run_times": {"relaxation_and_ground_state": ["The learned potential PET-MAD, first guess at the structure, which DFT may not use (15 atoms): 10 s on 4 vCPUs (Intel Xeon).", "r²SCAN single point, 7 runs (15 atoms): from 6 s (4×4×4 k-mesh, light settings) to 25 s (4×4×4 k-mesh, spin-polarised, light settings) on 4 vCPUs (Intel Xeon), summing to 92 s.", "r²SCAN single point, 7 runs (spin-polarised): from 5 s (15 atoms, 8×8×8 k-mesh) to 51 s (60 atoms, 128 k-points) on 16 vCPUs, summing to 2.3 min.", "r²SCAN relaxation (15 atoms, 5×5×5 k-mesh, spin-polarised, 4 steps): 6 s on 16 vCPUs (Intel Xeon).", "r²SCAN single point with band energies, 2 runs (15 atoms, 8×8×8 k-mesh, spin-polarised): 9 s (bands at 2 k-points) and 12 s (bands at 47 k-points) on 16 vCPUs (Intel Xeon).", "Together these used 51 vCPU-minutes."]}}